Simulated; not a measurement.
{"series": "cyclo[C(CH2CH3)(SiH)CHCHCHCH]* → (EtCp)* + SiH* (EtCp is ethylcyclopentadienyl, C7H9), on the clean faces of conductors", "what_changes": "the face", "about": "These values are gathered from the members' own records, and the series may have further members that aren't given here. A pair of members is compared in the methods that have both. The methods disagree on it if two put it in opposite orders, each by more than any stated margin, and it's otherwise too close to tell if one is within that margin. Signs are counted likewise. A percentage is null where the mean size is within the margin. Agreement between methods doesn't show that they're right.", "quantities": [{"quantity": "the reaction's energy, in eV", "methods_and_checks": ["Plane-wave PAW DFT. rev-vdW-DF2 made the structures and vibrations, from starts that learned potentials proposed, and r²SCAN+rVV10, optB88-vdW and RPBE are single points on those structures. optB88-vdW is close kin to rev-vdW-DF2, so their agreement shows little, and RPBE has no dispersion, so it binds large fragments too weakly. A star marks what is adsorbed. Each fragment is alone in its cell on a clean face, where a film that grows is crowded and rough. Energies are electronic, with no zero-point energy unless they say so. Against 9 binding energies of H, O and small molecules on Ru, Rh and Ir, derived from measurements, the mean absolute error was 0.33 eV (29% of the mean size) in rev-vdW-DF2, 0.49 (43%) in r²SCAN+rVV10, 0.33 (29%) in optB88-vdW and 0.29 (25%) in RPBE. In rev-vdW-DF2, all of them were too strong. RPBE's error is mostly that of NH₃ and two alkanes, which it binds too weakly or not at all. In rev-vdW-DF2, 7 differences between them of over 0.2 eV (0.61 on average) were 25% off, and 100% had the right sign. So rev-vdW-DF2 missed our pass mark (0.2 eV and 25%, with differences under 50% off and 85% right in sign). Trends between faces are barely tested. No measured case had a halogen, a precursor or a large ligand, or was on Mo or a compound."], "members": [{"member": "CoSi₂(110)", "rev-vdW-DF2": -0.44, "r²SCAN+rVV10": -0.74, "optB88-vdW": -0.15, "RPBE": -0.56}, {"member": "CoSi₂(111)", "rev-vdW-DF2": -0.24, "r²SCAN+rVV10": -0.62, "optB88-vdW": 0.01, "RPBE": -0.14}, {"member": "CsCl-type RuSi(110)", "rev-vdW-DF2": 0.26, "r²SCAN+rVV10": 0.25, "optB88-vdW": 0.26, "RPBE": 0.4}, {"member": "IrSi(011)", "rev-vdW-DF2": 0.19, "r²SCAN+rVV10": 0.16, "optB88-vdW": 0.13, "RPBE": -0.13}, {"member": "NiSi(010)", "rev-vdW-DF2": -0.41, "r²SCAN+rVV10": -0.43, "optB88-vdW": -0.37, "RPBE": -0.41}, {"member": "NiSi(111)", "note": "cyclo[C(CH2CH3)(SiH)CHCHCHCH]* moves an atom of the slab by 1.12 Å, so it doesn't simply lie on the face as that was cut.", "rev-vdW-DF2": -0.99, "r²SCAN+rVV10": -1.23, "optB88-vdW": -0.9, "RPBE": -0.8}, {"member": "NiSi₂(111)", "rev-vdW-DF2": 0.12, "r²SCAN+rVV10": 0.21, "optB88-vdW": 0.08, "RPBE": -0.11}, {"member": "δ-Ni₂Si(100)", "rev-vdW-DF2": -0.07, "r²SCAN+rVV10": -0.11, "optB88-vdW": -0.17, "RPBE": -0.16}], "agreement": {"margin": 0.05, "all methods but RPBE": {"on_each_member's_sign": {"agree": 7, "disagree": 0, "too_close_to_tell": 1}, "on_each_pair's_order": {"agree": 22, "disagree": 3, "too_close_to_tell": 3}}, "all methods": {"on_each_member's_sign": {"agree": 5, "disagree": 2, "too_close_to_tell": 1}, "on_each_pair's_order": {"agree": 18, "disagree": 3, "too_close_to_tell": 7}}, "r²SCAN+rVV10 against rev-vdW-DF2": {"on_each_member's_sign": {"agree": 8, "disagree": 0}, "on_each_pair's_order": {"agree": 24, "disagree": 1, "too_close_to_tell": 3}, "mean_difference": -0.116, "mean_absolute_difference_as_percent_of_the_mean_size": 40.8, "mean_absolute_difference_in_changes_between_members_as_percent_of_their_mean_size": 39.6}, "optB88-vdW against rev-vdW-DF2": {"on_each_member's_sign": {"agree": 7, "disagree": 0, "too_close_to_tell": 1}, "on_each_pair's_order": {"agree": 24, "disagree": 1, "too_close_to_tell": 3}, "mean_difference": 0.0587, "mean_absolute_difference_as_percent_of_the_mean_size": 32.0, "mean_absolute_difference_in_changes_between_members_as_percent_of_their_mean_size": 34.5}, "RPBE against rev-vdW-DF2": {"on_each_member's_sign": {"agree": 6, "disagree": 2}, "on_each_pair's_order": {"agree": 21, "disagree": 0, "too_close_to_tell": 7}, "mean_difference": -0.0413, "mean_absolute_difference_as_percent_of_the_mean_size": 43.8, "mean_absolute_difference_in_changes_between_members_as_percent_of_their_mean_size": 45.2}}}, {"quantity": "the barrier, as the rise from the reactants to the highest of them, the top and the products, in eV", "methods_and_checks": ["Plane-wave PAW DFT. rev-vdW-DF2 made the structures and vibrations, from starts that learned potentials proposed, and r²SCAN+rVV10, optB88-vdW and RPBE are single points on those structures. optB88-vdW is close kin to rev-vdW-DF2, so their agreement shows little, and RPBE has no dispersion, so it binds large fragments too weakly. A star marks what is adsorbed. Each fragment is alone in its cell on a clean face, where a film that grows is crowded and rough. Energies are electronic, with no zero-point energy unless they say so. Against 15 barriers of small molecules on Ru, Rh, Ir and NiAl, derived from measurements (three are those of functionals that match molecular beams, one of them RPBE), the mean absolute error was 0.41 eV (46% of the mean size) in rev-vdW-DF2, 0.50 (55%) in r²SCAN+rVV10, 0.35 (39%) in optB88-vdW and 0.16 (18%) in RPBE. On average rev-vdW-DF2 put the 7 from the gas 0.56 eV (77%) too low, the 5 splittings on the surface 0.29 eV (31%) too low and the 3 recombinations 0.28 eV (22%) too high. In rev-vdW-DF2, 29 differences between them of over 0.2 eV (0.87 on average) were 58% off, and 86% had the right sign. So rev-vdW-DF2 missed our pass mark (0.2 eV and 25%, with differences under 50% off and 85% right in sign). RPBE met it. Trends between faces are barely tested. No measured case had a halogen, a precursor or a large ligand, or was on Mo or a silicide."], "members": [{"member": "CoSi₂(110)", "rev-vdW-DF2": 0.57, "r²SCAN+rVV10": 0.53, "optB88-vdW": 0.74, "RPBE": 0.63}, {"member": "CoSi₂(111)", "rev-vdW-DF2": 0.66, "r²SCAN+rVV10": 0.69, "optB88-vdW": 0.67, "RPBE": 0.8}, {"member": "CsCl-type RuSi(110)", "rev-vdW-DF2": 0.7, "r²SCAN+rVV10": 0.72, "optB88-vdW": 0.64, "RPBE": 0.63}, {"member": "IrSi(011)", "note": "On the lowest proposed path DFT found no saddle, and its start relaxed straight to the products. ", "rev-vdW-DF2": 0.49, "r²SCAN+rVV10": 0.45, "optB88-vdW": 0.58, "RPBE": 0.38}, {"member": "NiSi(010)", "rev-vdW-DF2": 0.72, "r²SCAN+rVV10": 0.85, "optB88-vdW": 0.74, "RPBE": 0.75}, {"member": "NiSi(111)", "note": "cyclo[C(CH2CH3)(SiH)CHCHCHCH]* moves an atom of the slab by 1.12 Å, so it doesn't simply lie on the face as that was cut.", "rev-vdW-DF2": 0.56, "r²SCAN+rVV10": 0.59, "optB88-vdW": 0.57, "RPBE": 0.6}, {"member": "NiSi₂(111)", "note": "On the lowest proposed path DFT found no saddle, and its start relaxed straight to the products. ", "rev-vdW-DF2": 0.46, "r²SCAN+rVV10": 0.55, "optB88-vdW": 0.44, "RPBE": 0.29}, {"member": "δ-Ni₂Si(100)", "rev-vdW-DF2": 0.69, "r²SCAN+rVV10": 0.74, "optB88-vdW": 0.64, "RPBE": 0.6}], "agreement": {"margin": 0.05, "all methods but RPBE": {"on_each_member's_sign": {"agree": 8, "disagree": 0}, "on_each_pair's_order": {"agree": 14, "disagree": 5, "too_close_to_tell": 9}}, "all methods": {"on_each_member's_sign": {"agree": 8, "disagree": 0}, "on_each_pair's_order": {"agree": 11, "disagree": 5, "too_close_to_tell": 12}}, "r²SCAN+rVV10 against rev-vdW-DF2": {"on_each_member's_sign": {"agree": 8, "disagree": 0}, "on_each_pair's_order": {"agree": 19, "disagree": 0, "too_close_to_tell": 9}, "mean_difference": 0.0338, "mean_absolute_difference_as_percent_of_the_mean_size": 8.9, "mean_absolute_difference_in_changes_between_members_as_percent_of_their_mean_size": 57.6}, "optB88-vdW against rev-vdW-DF2": {"on_each_member's_sign": {"agree": 8, "disagree": 0}, "on_each_pair's_order": {"agree": 16, "disagree": 3, "too_close_to_tell": 9}, "mean_difference": 0.0213, "mean_absolute_difference_as_percent_of_the_mean_size": 8.9, "mean_absolute_difference_in_changes_between_members_as_percent_of_their_mean_size": 72.5}, "RPBE against rev-vdW-DF2": {"on_each_member's_sign": {"agree": 8, "disagree": 0}, "on_each_pair's_order": {"agree": 16, "disagree": 0, "too_close_to_tell": 12}, "mean_difference": -0.0212, "mean_absolute_difference_as_percent_of_the_mean_size": 14.6, "mean_absolute_difference_in_changes_between_members_as_percent_of_their_mean_size": 104.8}}}]}